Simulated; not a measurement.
{"formula": "Na2CuAuF8", "space_group": "P-1", "property": "effective masses", "method": {"name": "r²SCAN without spin–orbit coupling or phonons, as the bare bands' conductivity masses, averaged over each edge's carriers at 300 K", "program": "The DFT code and BoltzTraP2 26.3.1"}, "notes": ["A carrier's mass is the harmonic mean over directions.", "The distance to the next band is the least at one k-point, among the states within 0.1 eV of the edge.", "Spin–orbit coupling on its heavy atoms can change the masses markedly.", "Values are capped at 50 mₑ. A heavier mass is only rough, and the interpolation's noise can make it far too light.", "Coordinates of k are in the reciprocal axes of the conventional cell.", "The remaining notes are on the crystal's structure and ground state.", "r²SCAN puts Cu's and Ag's filled d levels too high, so such a compound's gap is typically 1 to 2 eV too narrow, and can close.", "With spin–orbit coupling a gap in r²SCAN is usually too narrow, so it needn't be nearer the real one than the gap without."], "caution": "Some of these results are doubtful; see the notes after them.", "values": {"electron_mass_mₑ": 9.3, "electron_masses_by_direction_mₑ": {"along [1−10]": 3.4, "at 8° from [11−1]": "over 50", "at 8° from [111]": "over 50"}, "electron_density_of_states_mass_mₑ": 14, "effective_density_of_conduction_states_at_300_K_per_cm3": 1.4e+21, "conduction_bottom_at": "near k = (0.38, 0.39, −0.39)", "distance_to_the_next_conduction_band_eV": 1.38, "hole_mass_mₑ": 3.4, "hole_masses_by_direction_mₑ": {"along c": 1.2, "at 3° from the normal to the ac plane": "over 50", "at 6° from a": "over 50"}, "hole_density_of_states_mass_mₑ": 12, "effective_density_of_valence_states_at_300_K_per_cm3": 9.9e+20, "valence_top_at": "zone-boundary point k = (0.5, 0, 0)", "distance_to_the_next_valence_band_eV": 0.11}, "structure": {"cell": {"a": 4.635, "b": 4.932, "c": 7.355, "alpha": 82.26, "beta": 85.93, "gamma": 84.13}, "sites": [["Na", "2i", 0.4784, 0.5182, 0.2359], ["Cu", "1a", 0, 0, 0], ["Au", "1b", 0, 0, 0.5], ["F", "2i", 0.1267, 0.2402, 0.8216], ["F", "2i", 0.1742, 0.1759, 0.2737], ["F", "2i", 0.3145, 0.7733, 0.972], ["F", "2i", 0.3067, 0.7045, 0.5011]], "relaxed_in": "r²SCAN", "starting_structure": "a calculated one from the Alexandria database"}, "ground_state": {"method": "r²SCAN", "program": "dft", "energy_above_hull_meV_per_atom": 35, "magnetic_order": "none"}, "notes_on_the_results": {"notes": ["Electrons, whose edge lies at a point near k = (0.38, 0.39, −0.39): 3.38 mₑ along [1−10], 58 at 8° from [11−1] and 100 at 8° from [111], with a harmonic mean of 9.28. Their density-of-states mass, with all bands and valleys, is 14.4 mₑ. At the edge's own wavevector, the next band lies 1.42 eV higher. Among the states within 0.1 eV of the edge, that vertical distance falls to about 1.38 eV.", "Holes, whose edge lies at the zone-boundary point k = (0.5, 0, 0): 1.19 mₑ along c, 52 at 3° from the normal to the ac plane and 71 at 6° from a, with a harmonic mean of 3.44. Their density-of-states mass, with all bands and valleys, is 11.6 mₑ. At the edge's own wavevector, the next band lies 0.24 eV lower. Among the states within 0.1 eV of the edge, that vertical distance falls to about 0.11 eV.", "The gap of these bands, 1.50 eV, is well under HSE06's with spin–orbit coupling, 3.13, but HSE06 can overstate the gaps of such compounds, so either may be the nearer.", "A check of the slopes at some points suggests that the interpolation makes the holes about 8% too light."], "on_the_method": {"known_error": "We have no test on bands as narrow as its electrons' and holes', whose masses depend strongly on the functional, and whose real carriers often hop as small polarons."}}, "run_times": {"this_property": ["r²SCAN single point with band energies, 4 runs (12 atoms, 60 k-points): from 4 s (bands at 311 k-points) to 12 s (bands at 320 k-points) on 16 vCPUs, summing to 33 s.", "r²SCAN single point with band energies, 2 runs (12 atoms, 60 k-points): 10 s (bands at 1 k-point) and 16 s (bands at 57 k-points) on 4 vCPUs (Intel Xeon).", "BoltzTraP2, band interpolation and Boltzmann transport (12 atoms, 5 bands, 510 irreducible k-points): 18 s on 4 vCPUs (AMD EPYC).", "Together these used 12 vCPU-minutes."]}}